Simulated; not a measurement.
{"formula": "In3AlN4", "space_group": "Cm", "property": "point defect", "of": {"defect": "N on Al's site"}, "method": {"name": "r²SCAN supercell at one k-point, searched from several starting structures in PBEsol, corrected for its size, and set against HSE06's band edges", "program": "VASP 6.6.1, with our DFT code for the band edges and the permittivity, and pydefect 0.10.1 for the correction", "known_error": "This sort of defect wasn't checked systematically, but donors' levels deeper than 0.1 eV were 0.4 eV from measured ones on average, and anion vacancies' 0.6 eV; formation energies were 0.5 eV off for Schottky and Frenkel pairs, nearly all in halides, and a like calculation of neutral oxygen vacancies was 0.8 eV off."}, "notes": ["Charges from +2 to −2 were calculated, in a supercell of 72 atoms whose images lie 10.3 Å apart. There, at one mean-value k-point, away from Γ, VASP relaxed 19 defect structures with PBEsol, and then, with r²SCAN, the best at each charge that the defect held. A relaxation stops, often at its first step in the second functional, once it is predicted to gain under 4 meV more in the first or 8 meV in the second, and that gain is counted. One that runs out of steps may have up to 50 meV left. The size correction (after Kumagai and Oba) uses a static permittivity of 11.2 to 12.2 by axis."], "caution": "Some of these results are doubtful; see the notes after them.", "values": {"host_band_gap_eV": 1.41, "stable_charges": null, "transition_levels": [{"charges": "+2/+1", "above_valence_band_eV": 1.1, "below_conduction_band_eV": 0.31}, {"charges": "+1/0", "above_valence_band_eV": null, "below_conduction_band_eV": null}, {"charges": "0/-2", "above_valence_band_eV": null, "below_conduction_band_eV": null}], "formation_energy_with_fermi_level_at_valence_band_top_eV": {"+2": 3.84, "+1": 4.95, "0": null, "-2": 8.68}, "formation_energy_with_fermi_level_in_mid_gap_eV": 5.25, "growth_for_these_energies": {"chemical_potentials_from_elements_at_0_K_eV": {"N": -0.2, "Al": -3.06}, "in_equilibrium_with": ["the phases into which the crystal would decompose, in its place", "elemental In", "solid AlN from the Materials Project"]}, "unpaired_electrons": {"+2": 0, "+1": 1, "0": 0, "-2": 0}, "capture_of_a_carrier": {"charge_before": 1, "captures": "hole", "zero_phonon_line_eV": 1.1, "relaxation_energy_eV": 0.51, "mean_phonon_energy_meV": 66, "huang_rhys_factor": null, "classical_barrier_to_nonradiative_capture_eV": 0.17, "emission_peak_if_radiative_eV": 0.59, "emission_width_at_300_K_eV": 0.47}}, "structure": {"cell": {"a": 12.596, "b": 3.421, "c": 5.952, "beta": 117.86}, "sites": [["In", "2a", 0, 0, 0], ["In", "2a", 0.2424, 0, 0.9055], ["In", "2a", 0.4867, 0, 0.4897], ["Al", "2a", 0.7442, 0, 0.4169], ["N", "2a", 0.1964, 0, 0.2227], ["N", "2a", 0.4326, 0, 0.0973], ["N", "2a", 0.6818, 0, 0.6555], ["N", "2a", 0.9157, 0, 0.5901]], "relaxed_in": "r²SCAN", "starting_structure": "an ordered model of a disordered alloy, made by putting other elements into a structure from the Materials Project or the Crystallography Open Database and relaxing it with the learned potential PET-OMat"}, "ground_state": {"method": "r²SCAN", "program": "our DFT code", "energy_above_hull_meV_per_atom": 69, "magnetic_order": "none"}, "notes_on_the_results": {"notes": ["Aligned by the mean electrostatic potential, HSE06's valence-band top lies 0.52 eV below r²SCAN's, and its conduction-band bottom 0.14 eV above r²SCAN's, whose gap is 0.75 eV with the supercell's settings. Unless it is said below, a deep level stays put while those edges move, so its depth changes by that edge's shift.", "At a charge of +2, it has 3 N at 1.36 to 1.43 Å, where Al had 4 N at 1.91 to 1.99 Å, and lies 0.7 Å off the site. At a charge of +1, with one unpaired electron and 43% of the atoms' spin on one N, it has 3 N at 1.41 Å, where Al had 4 N at 1.91 to 1.99 Å, and lies 0.7 Å off the site. At a charge of −2, it has 1 N at 1.13 Å, where Al had 4 N at 1.91 to 1.99 Å, and lies 0.7 Å off the site, and one N atom has moved 1.6 Å towards the defect's site.", "By these energies the crystal can't form from N₂ at 1000 K and 1 bar (−1.03 eV for N), so, of the growths that its competing phases allow, the one that needs the least of that gas is taken, whether or not it is the best. These energies put the crystal 69 meV per atom above its competing phases of other formulas, so it is taken as level with them, which narrows the chemical potentials' range or fixes them.", "At a charge of +1 the defect can capture a hole from the valence-band top, which frees 1.10 eV. The atoms then move, by 10.9 amu^½ Å in mass-weighted distance, and give 0.51 eV to phonons, so the emission peaks at 0.59 eV. Of that relaxation, 0.14 eV is the correction for the cell's size, mostly for the ions' polarisation beyond it. The motion and its forces are only those within the cell. By the forces that set off that motion, the phonons' mean energy is 66 meV, and so the Huang–Rhys factor is 7.8. That makes the band 0.43 eV wide at half its height in the cold, and 0.47 eV at 300 K. The two states' parabolas cross 0.17 eV up, which is the classical barrier to capture without light. Any error in HSE06's gap passes into these energies. Stiff modes rule the phonons' mean energy, and far softer ones the atoms' motion, so that Huang–Rhys factor can't be trusted. In our tests in GaN, this method's emission peaks were 0.15 to 0.9 eV too low.", "These further numbers aren't settled. By r²SCAN's own states, at +2, +1, 0, −1 and −2, (−1/−2) lies 0.02 eV inside the valence band, and (+1/−2) lies 0.16 eV below the conduction-band bottom. A carrier in a wide orbital is counted from its band edge there, and moves with it from r²SCAN to HSE06. The energy of so spread an electron depends on the cell. At its one k-point, the perfect crystal's lowest empty level lies 1.03 eV above the conduction-band bottom.", "The closed shell at a charge of 0 came out unstable beside a stable open one, from whose structure it wasn't started. So a lower form or spin of it may have been missed, and its energy and levels aren't settled. A separate search, for the crystal's doping limits, found this defect lower, with a formation energy at the valence-band top of 3.65 eV at a charge of +3. So which charges are stable isn't settled, nor is any level or energy that this undercuts. A charge of −1 may be stable too, since there is only a bound on its energy.", "These numbers aren't settled, and are only for information. The charges that came out stable are +2, +1 and −2. With the Fermi level at the valence-band top, the formation energy came out at 6.34 eV at a charge of 0. Counted from the valence-band top, the runs put the level (+1/−2) at 1.25 eV.", "No growth is in equilibrium with so unstable a crystal. Its own atoms' chemical potentials are on average 0.07 eV higher than those that are used, and one element's may be several times that, which would shift the formation energies, but not the levels.", "Its structure at a charge of 0 isn't described here, and may differ by bonds that are broken or made. Only the nearest neighbours are listed, so longer bonds may be left out.", "The remaining notes are on the crystal's structure and ground state.", "At its size, the gap in r²SCAN is typically 20 to 40% too narrow, by our tests, and can be under half the real one."]}, "run_times": {"this_property": ["Our DFT code, r²SCAN single point (8 atoms, 80 k-points): 5 s on 4 vCPUs (AMD EPYC).", "Our DFT code, HSE06 single point (8 atoms, 135 k-points): 39 s on 16 vCPUs (AMD EPYC).", "Our DFT code, r²SCAN single point with band energies (8 atoms, 225 k-points, bands at 4 k-points): 9 s on 4 vCPUs (AMD EPYC).", "Our DFT code, r²SCAN DFPT Γ-point phonons, permittivity and Born charges with their ground state (8 atoms, 384 k-points, 384-point k-mesh for the density and further k-points of its own for the field's response): 61 s on 16 vCPUs (AMD EPYC).", "pydefect, finite-size charge corrections, 19 runs: 2 to 6 s each on 4 vCPUs, summing to 46 s.", "Its runs, timed or not, include those on the perfect crystal, and any on an element, but not those behind its hull of competing phases."]}}